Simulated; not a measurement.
{"formula": "K3EuGe2O7", "space_group": "P6_3/mmc", "property": "effective masses", "method": {"name": "r²SCAN without spin–orbit coupling or phonons, as the bare bands' conductivity masses, averaged over each edge's carriers at 300 K", "program": "The DFT code and BoltzTraP2 26.3.1"}, "notes": ["A carrier's mass is the harmonic mean over directions.", "The distance to the next band is the least at one k-point, among the states within 0.1 eV of the edge.", "A density-of-states mass is that of one band with both spins which would hold as many carriers.", "Spin–orbit coupling on its heavy atoms can change the masses markedly.", "The moments are held in their order, which a real crystal may have lost at 300 K. Another order, even of nearly the same energy, can halve or double a heavy mass.", "The remaining notes are on the crystal's structure and ground state.", "r²SCAN puts Eu's filled 4f levels too high, which narrows the gap of a compound of divalent Eu or closes it, and its volume can be 5% too small. It also binds trivalent Eu too weakly, by about 0.6 eV for each Eu atom beyond its usual error, in our test against measurement.", "Beside the open 4f shell of trivalent Ce, Eu or Yb, the gap in r²SCAN usually opens at the 4f levels, and was 4 to 8 times too narrow in our tests on five oxides.", "r²SCAN can choose the wrong magnetic order, or give one to a crystal that really has none."], "caution": "Some of these results are doubtful; see the notes after them.", "structure": {"cell": {"a": 5.996, "c": 14.838}, "sites": [["K", "2b", 0, 0, 0.25], ["K", "4f", "1/3", "2/3", 0.5837], ["Eu", "2a", 0, 0, 0], ["Ge", "4f", "1/3", "2/3", 0.1311], ["O", "2c", "1/3", "2/3", 0.25], ["O", "12k", 0.1742, 0.3484, 0.0948]], "relaxed_in": "r²SCAN", "starting_structure": "a guess, made by putting other elements into another crystal's structure, and relaxing or resizing it with learned potentials"}, "values": {"electron_mass_mₑ": 6.7, "electron_masses_by_direction_mₑ": {"in the ab plane": 7.7, "along c": 5.3}, "electron_density_of_states_mass_mₑ": 3.1, "effective_density_of_conduction_states_at_300_K_per_cm3": 1.4e+20, "conduction_bottom_at": "Γ", "distance_to_the_next_conduction_band_of_its_spin_eV": 0.0, "distance_to_the_conduction_bottom_of_the_other_spin_eV": 2.69, "hole_mass_mₑ": 19, "hole_masses_by_direction_mₑ": {"in the ab plane": 15, "along c": 37}, "hole_density_of_states_mass_mₑ": 16, "effective_density_of_valence_states_at_300_K_per_cm3": 1.5e+21, "valence_top_at": "M", "distance_to_the_next_valence_band_of_its_spin_eV": 0.0, "distance_to_the_valence_top_of_the_other_spin_eV": 0.5}, "ground_state": {"method": "r²SCAN", "program": "dft", "energy_above_hull_meV_per_atom": 0, "magnetic_order": "ferromagnetic", "kind_of_order_is_decided_in_this_method": false}, "notes_on_the_results": {"notes": ["The valence band comes within 0.02 eV of its top at Γ too.", "The gap of these bands, 0.70 eV, is well under HSE06's, 3.78, so their edges may be other states than the real ones, or have other shapes.", "The remaining notes are on the crystal's structure and ground state.", "Its Eu has a moment of about 6 μB, which marks it as trivalent, or nearly so. The real trivalent ion has no moment in its ground state, since its orbital moment, which is left out here, cancels its spin. r²SCAN also puts its one empty majority-spin 4f level at or just above the Fermi level, which closes any real gap or makes it far too narrow.", "The magnetic order is undecided, since the lowest states are too close to rank with confidence.", "The gap depends on the order: in r²SCAN and on the same k-points, another state, with opposed spins and no net moment, has a gap that is 0.08 eV wider."], "on_the_method": {"known_error": "We have no test on magnets or on bands as narrow as its electrons' and holes', whose masses depend strongly on the functional, and whose real carriers often hop as small polarons."}}, "run_times": {"this_property": ["r²SCAN single point with band energies, 6 runs (26 atoms, 144 k-points, spin-polarised): from 26 s (bands at 16 k-points) to 2.8 min (bands at 320 k-points) on 16 vCPUs (Intel Xeon), summing to 7.9 min.", "BoltzTraP2, band interpolation and Boltzmann transport (26 atoms, 12 bands, 55 irreducible k-points): 5 s on 4 vCPUs (AMD EPYC).", "Together these used 2.1 vCPU-hours."]}}